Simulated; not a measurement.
{"formula": "Ba2AgGaN", "space_group": "P2_1/m", "property": "Bader charges", "method": {"name": "r²SCAN+rVV10, with Bader's analysis of the density", "program": "our DFT code", "known_error": "In our tests on over 100 crystals, our DFT code's and VASP's mean charges of an element differed by 0.01 e in the median, and by about 0.3 e at most, in perchlorates, where our DFT code's match a calculation with all the electrons."}, "notes": ["Sites are numbered by element in the order of the structure's list, and are given only where an element's atoms differ by 0.05 e or more.", "A Bader charge is not an oxidation state: in a salt it's usually smaller, and in an alloy it also counts how the atoms share the space.", "Our own script averages the atoms' charges, and gives any maximum of the density on a bond between two like atoms of a non-metal or metalloid to those atoms.", "Electrons between the atoms, as in an electride, count as an atom's unless the density has a maximum there."], "structure": {"cell": {"a": 7.504, "b": 4.403, "c": 8.779, "beta": 110.75}, "sites": [["Ba", "2e", 0.1807, 0.25, 0.3837], ["Ba", "2e", 0.2012, 0.25, 0.9569], ["Ag", "2e", 0.642, 0.25, 0.3048], ["Ga", "2e", 0.5581, 0.25, 0.7232], ["N", "2e", 0.8227, 0.25, 0.8391]], "relaxed_in": "r²SCAN+rVV10", "starting_structure": "a calculated one from the Alexandria database"}, "values": {"mean_charges_e": {"Ba": 1.24, "Ag": -0.96, "Ga": 0.18, "N": -1.71}, "charges_of_unlike_sites_e": {"Ba1": 1.18, "Ba2": 1.31}, "mean_basin_volumes_Å3": {"Ba": 29.5, "Ag": 36.0, "Ga": 21.5, "N": 19.1}}, "ground_state": {"method": "r²SCAN+rVV10", "program": "our DFT code", "energy_above_hull_meV_per_atom": 71, "magnetic_order": "none"}, "run_times": {"this_property": ["Our DFT code, r²SCAN+rVV10 single point with Bader charges (10 atoms, 324 k-points): 22 s on 16 vCPUs (AMD EPYC)."]}}